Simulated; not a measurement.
{"material": "amorphous La₀.₉Al₀.₁O₀.₉₁N₀.₃₉ on Si", "family": "amorphous insulators on silicon, germanium and other cubic channels", "design": {"channel": "Si", "host": "La", "guest": "Al", "share": 0.1, "nitrogen": 0.3}, "what": "one cell of amorphous La₀.₉Al₀.₁O₀.₉₁N₀.₃₉", "formula": "Al4La36N16O36", "method": "Quenched from the melt with the learned potential PET-MAD, which also gave the vibrations, and relaxed with its cell in r²SCAN (our DFT code). The gap with vibrations is from one snapshot, so its difference from the gap at rest is noisy. A gap is at Γ. It passes over one filled level for every 20 anions, and up to as many empty ones that are spread over fewer than ten atoms. The optical permittivity is from r²SCAN in VASP.", "check_against_measurements": {"summary": "This method failed its check, against internal photoemission from one group on 12 channels and photoemission from seven groups on silicon. Between channels, a change in the insulator's conduction edge over the channel's valence edge was 0.68 eV off (root mean square), where 0.5 was allowed and predicting no change gives 0.70. A change of insulator was 0.69 eV off for electrons, against 0.64, and 0.87 for holes, against 0.92. Without silica, both were about twice as far off as predicting no change. Against internal photoemission, the conduction edges of insulators other than silica lay 0.5 eV too low on silicon, on average, and 0.5 eV too high on germanium. Barriers for holes were 0.7 eV too high on average, and Al₂O₃'s and HfO₂'s on silicon 0.9 to 2.3 eV too high. Nine of the alloy channels weren't compared, SiGe among them. The channel's gap, which the barrier for electrons subtracts, is unchecked, as are the density, the permittivity and the bonds.", "properties": {}}, "caveats": ["By our own rule, a cell is partly crystallised if its cations' strongest Bragg peak is over half a perfect crystal's. Glassy ones have 0.15 to 0.4 of it, and some lie between.", "The hybrid's gaps of these glasses can miss those of real films by about 2 eV either way. Silica's is 9.9 eV against a measured 8.9 (Afanas'ev and Stesmans, 2000)."], "quench_ps": 13.8, "partly_crystallised": false, "density_g_cm3": 5.988, "optical_permittivity_zz": 5.101, "gap_ev": {"r2scan": 2.417, "hse06": 3.154, "dielectric_dependent_pbe0": 3.49, "dielectric_dependent_pbe0_with_vibrations": 3.421}, "cations": {"Al": {"anions_around": 4.0, "median_bond_angstrom": 1.854}, "La": {"anions_around": 5.889, "median_bond_angstrom": 2.484}}, "largest_force_left_ev_angstrom": 0.041, "structure_from_learned_potential": {"lattice_angstrom": [[11.831, 0.0, 0.0], [0.0, 11.831, 0.0], [0.0, 0.0, 11.831]], "sites_fractional": [["N", 0.6842, 0.8847, 0.2891], ["La", 0.1973, 0.1661, 0.5072], ["O", 0.9136, 0.7477, 0.5729], ["O", 0.1524, 0.3678, 0.1851], ["O", 0.8721, 0.2623, 0.9283], ["O", 0.3864, 0.0048, 0.8369], ["O", 0.2748, 0.8598, 0.5603], ["La", 0.5508, 0.5909, 0.0874], ["La", 0.0594, 0.8234, 0.9551], ["La", 0.7392, 0.7024, 0.7979], ["N", 0.2628, 0.6646, 0.2113], ["N", 0.9003, 0.3785, 0.1973], ["La", 0.0261, 0.2003, 0.7837], ["Al", 0.2611, 0.3198, 0.8414], ["La", 0.5054, 0.2692, 0.4676], ["N", 0.3174, 0.3325, 0.431], ["O", 0.3827, 0.5966, 0.5748], ["La", 0.4523, 0.5605, 0.7999], ["O", 0.1001, 0.8381, 0.3659], ["La", 0.268, 0.0648, 0.9977], ["La", 0.7294, 0.5001, 0.2977], ["O", 0.389, 0.6609, 0.9861], ["O", 0.105, 0.0403, 0.886], ["N", 0.1, 0.5581, 0.6473], ["O", 0.6245, 0.3356, 0.6322], ["La", 0.303, 0.2616, 0.2417], ["N", 0.7054, 0.5917, 0.6051], ["O", 0.6444, 0.9429, 0.0069], ["La", 0.4542, 0.7754, 0.5894], ["O", 0.9085, 0.1093, 0.1466], ["La", 0.4072, 0.545, 0.3427], ["La", 0.0112, 0.2643, 0.0737], ["La", 0.78, 0.8196, 0.1222], ["N", 0.4598, 0.8334, 0.1537], ["O", 0.7105, 0.8751, 0.5919], ["N", 0.8053, 0.3958, 0.4638], ["La", 0.109, 0.7293, 0.5493], ["O", 0.3734, 0.2454, 0.9066], ["Al", 0.5479, 0.7939, 0.2837], ["O", 0.0483, 0.2839, 0.4974], ["O", 0.2482, 0.2433, 0.7056], ["Al", 0.3268, 0.76, 0.1035], ["O", 0.8564, 0.8616, 0.8603], ["N", 0.4812, 0.8541, 0.4149], ["La", 0.531, 0.3027, 0.0336], ["O", 0.8432, 0.108, 0.7323], ["La", 0.9985, 0.0038, 0.2908], ["O", 0.9186, 0.3551, 0.7015], ["O", 0.4791, 0.099, 0.5694], ["O", 0.6277, 0.2022, 0.8634], ["O", 0.0701, 0.0553, 0.6283], ["La", 0.9049, 0.9252, 0.6832], ["La", 0.9123, 0.5234, 0.5909], ["N", 0.2838, 0.4694, 0.809], ["O", 0.4082, 0.1425, 0.1199], ["O", 0.5772, 0.4575, 0.8985], ["N", 0.1252, 0.3198, 0.9157], ["La", 0.6288, 0.9987, 0.4574], ["La", 0.775, 0.2194, 0.2457], ["N", 0.4059, 0.4322, 0.1647], ["N", 0.0505, 0.6183, 0.0171], ["La", 0.7534, 0.7381, 0.4667], ["La", 0.0324, 0.4053, 0.3421], ["La", 0.2883, 0.8981, 0.3459], ["N", 0.254, 0.8698, 0.0143], ["La", 0.7701, 0.0859, 0.9368], ["La", 0.0547, 0.6936, 0.2341], ["O", 0.8462, 0.6482, 0.2108], ["La", 0.8599, 0.5314, 0.0471], ["N", 0.5781, 0.6404, 0.2826], ["La", 0.2518, 0.4469, 0.6053], ["La", 0.0665, 0.5101, 0.8374], ["La", 0.48, 0.8561, 0.9356], ["O", 0.6704, 0.4325, 0.1259], ["La", 0.4733, 0.1631, 0.7544], ["O", 0.8488, 0.0982, 0.399], ["O", 0.853, 0.5436, 0.8378], ["O", 0.0237, 0.5867, 0.4069], ["O", 0.573, 0.4483, 0.4279], ["O", 0.5344, 0.7476, 0.7819], ["La", 0.2458, 0.5106, 0.0664], ["O", 0.7107, 0.676, 0.9971], ["O", 0.9754, 0.8599, 0.1431], ["O", 0.6671, 0.1672, 0.0932], ["La", 0.5552, 0.0237, 0.173], ["La", 0.213, 0.9588, 0.7252], ["Al", 0.6713, 0.4517, 0.5432], ["O", 0.5929, 0.1569, 0.3328], ["La", 0.7425, 0.3636, 0.8075], ["O", 0.0849, 0.8242, 0.7438], ["N", 0.1916, 0.0802, 0.3212], ["La", 0.865, 0.2233, 0.5502]]}, "structure_after_r2scan": {"lattice_angstrom": [[11.447, 0.085, -0.01], [0.085, 12.075, -0.04], [-0.01, -0.04, 11.854]], "sites_fractional": [["N", 0.6843, 0.8872, 0.2799], ["La", 0.2377, 0.1489, 0.4958], ["O", 0.9048, 0.7424, 0.6039], ["O", 0.1359, 0.401, 0.2029], ["O", 0.9061, 0.3637, 0.9397], ["O", 0.3898, 0.0093, 0.8524], ["O", 0.2782, 0.8347, 0.5636], ["La", 0.5589, 0.5836, 0.0981], ["La", 0.056, 0.8057, 0.9413], ["La", 0.7326, 0.7268, 0.7598], ["N", 0.244, 0.6706, 0.202], ["N", 0.8796, 0.3511, 0.3797], ["La", 0.0678, 0.1894, 0.7757], ["Al", 0.285, 0.3272, 0.8545], ["La", 0.5291, 0.278, 0.4636], ["N", 0.3308, 0.3268, 0.4111], ["O", 0.2938, 0.6051, 0.4879], ["La", 0.4655, 0.5321, 0.8335], ["O", 0.074, 0.8238, 0.3674], ["La", 0.2522, 0.045, 0.0098], ["La", 0.7479, 0.5097, 0.3172], ["O", 0.3962, 0.6576, 0.0003], ["O", 0.1072, 0.0222, 0.8749], ["N", 0.087, 0.531, 0.6194], ["O", 0.4707, 0.507, 0.6395], ["La", 0.3033, 0.271, 0.2185], ["N", 0.6853, 0.6246, 0.5684], ["O", 0.639, 0.9413, 0.0034], ["La", 0.4519, 0.7167, 0.569], ["O", 0.9437, 0.1299, 0.1379], ["La", 0.3943, 0.5352, 0.3295], ["La", 0.0215, 0.2946, 0.0754], ["La", 0.7656, 0.8123, 0.1107], ["N", 0.4437, 0.8423, 0.1654], ["O", 0.7321, 0.8993, 0.5908], ["N", 0.6912, 0.3609, 0.6049], ["La", 0.1071, 0.7122, 0.5513], ["O", 0.4373, 0.3144, 0.8735], ["Al", 0.5481, 0.7957, 0.2841], ["O", 0.0881, 0.276, 0.5115], ["O", 0.272, 0.249, 0.7207], ["Al", 0.3219, 0.7604, 0.1016], ["O", 0.8534, 0.877, 0.8539], ["N", 0.4873, 0.8447, 0.423], ["La", 0.5611, 0.2995, 0.0367], ["O", 0.8727, 0.1186, 0.759], ["La", 0.0088, 0.9973, 0.2811], ["O", 0.9438, 0.3457, 0.7026], ["O", 0.4617, 0.1173, 0.5642], ["O", 0.6458, 0.1794, 0.8599], ["O", 0.1052, 0.0503, 0.6301], ["La", 0.9229, 0.9369, 0.6812], ["La", 0.8781, 0.518, 0.5945], ["N", 0.2674, 0.4768, 0.824], ["O", 0.4137, 0.1546, 0.0978], ["O", 0.6363, 0.4505, 0.9228], ["N", 0.1744, 0.2713, 0.952], ["La", 0.6112, 0.9921, 0.4641], ["La", 0.7872, 0.2124, 0.2522], ["N", 0.4115, 0.4287, 0.1456], ["N", 0.0366, 0.6056, 0.9961], ["La", 0.7782, 0.756, 0.4542], ["La", 0.065, 0.4228, 0.3898], ["La", 0.2859, 0.8667, 0.3488], ["N", 0.2525, 0.852, 0.9935], ["La", 0.7843, 0.0622, 0.9397], ["La", 0.0319, 0.6865, 0.2262], ["O", 0.827, 0.6337, 0.174], ["La", 0.8258, 0.5378, 0.999], ["N", 0.5804, 0.6457, 0.276], ["La", 0.2677, 0.4405, 0.6058], ["La", 0.0531, 0.4929, 0.8191], ["La", 0.4827, 0.8398, 0.9297], ["O", 0.7141, 0.403, 0.1603], ["La", 0.4732, 0.1569, 0.7612], ["O", 0.8709, 0.0902, 0.3985], ["O", 0.8418, 0.5658, 0.7897], ["O", 0.9393, 0.5974, 0.3987], ["O", 0.5645, 0.4625, 0.4248], ["O", 0.5102, 0.7374, 0.7619], ["La", 0.2353, 0.5231, 0.0566], ["O", 0.6734, 0.6958, 0.9642], ["O", 0.9671, 0.8518, 0.1326], ["O", 0.6865, 0.152, 0.0939], ["La", 0.55, 0.026, 0.1705], ["La", 0.2362, 0.9314, 0.728], ["Al", 0.6087, 0.4903, 0.5686], ["O", 0.6025, 0.1516, 0.3331], ["La", 0.759, 0.3297, 0.7918], ["O", 0.092, 0.8094, 0.7398], ["N", 0.2113, 0.0549, 0.3147], ["La", 0.8907, 0.2292, 0.5345]]}, "run_times": ["r²SCAN and HSE06 on the channel's crystal in our DFT code (8 atoms): 26 s on 16 vCPUs (Intel Xeon).", "melt, quench and vibrations of the glass with PET-MAD, 6 runs (92 atoms): 1,644 to 2,955 s each on 4 vCPUs (AMD EPYC).", "r²SCAN relaxation of the glass in our DFT code, 6 runs (92 atoms): 288 to 841 s each on 16 vCPUs (AMD EPYC, Intel Xeon).", "levels of the glass in our DFT code, once with HSE06 and twice with dielectric-dependent PBE0, 6 runs (92 atoms): 302 to 746 s each on 16 vCPUs (AMD EPYC, Intel Xeon).", "melt and quench of the insulator on the channel with PET-MAD, 10 runs (208 atoms): 498 to 1,017 s each on 16 vCPUs (AMD EPYC, Intel Xeon).", "r²SCAN relaxation of the stack in our DFT code, 10 runs (208 atoms): 173 to 416 s each on 16 vCPUs (AMD EPYC, Intel Xeon)."]}